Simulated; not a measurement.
{"formula": "CuAlBr3Cl", "space_group": "P1", "property": "refractive index and optical absorption", "method": {"name": "r²SCAN+rVV10 by independent particles, moved to HSE06's gap, without excitons, local fields, phonons or spin–orbit coupling", "program": "dft", "known_error": "In our tests on 54 crystals with direct gaps over 1.2 eV, it missed the refractive index measured below the gap by 3% on average, while Abbe numbers were about a quarter too high, and absorption near the edge was often only half the measured."}, "notes": ["The onsets rest on HSE06's gap, which is too narrow in such halides, and leave out excitons, which lower a real edge and so take back part of that error. In our tests on five, that gap lay from 1.5 eV under the measured edge of absorption to 0.3 above it.", "The remaining notes are on the crystal's structure and ground state.", "r²SCAN binds monovalent Cu in halides too weakly against divalent Cu and the metal, by 0.3 to 0.5 eV for each Cu atom in our tests against measurement. So it makes the real CuCl, CuBr and CuI unstable, and halides with less Cu too stable.", "r²SCAN+rVV10 puts Cu's and Ag's filled d levels too high, so such a compound's gap is typically 1 to 2 eV too narrow, and can close."], "structure": {"cell": {"a": 5.53, "b": 5.552, "c": 6.504, "alpha": 115.27, "beta": 114.69, "gamma": 89.6}, "sites": [["Cu", "1a", 0, 0, 0], ["Al", "1a", 0.2425, 0.7565, 0.5098], ["Br", "1a", 0.3744, 0.3961, 0.2604], ["Br", "1a", 0.6011, 0.1299, 0.7543], ["Br", "1a", 0.8692, 0.8694, 0.2582], ["Cl", "1a", 0.1369, 0.647, 0.748]], "relaxed_in": "r²SCAN+rVV10", "starting_structure": "a calculated one from the Open Quantum Materials Database"}, "values": {"refractive_index_at_long_wavelengths": 1.83, "electronic_permittivity": 3.33, "refractive_index_at_589_nm": 1.86, "refractive_index_at_589_nm_by_polarisation": {"at 23° from c": 1.84, "at 42° from b": 1.86, "at 56° from a": 1.87}, "birefringence_at_long_wavelengths": 0.028, "birefringence_at_589_nm": 0.031, "abbe_number": 36, "onset_of_direct_absorption_at_1_per_μm_eV": 4.42, "onset_above_band_gap_eV": 0.14, "onset_of_direct_absorption_at_10_per_μm_eV": 5.6, "direct_absorption_at_589_nm_per_μm": 0, "efficiency_of_an_ideal_solar_cell_0.5_μm_thick_by_direct_absorption_percent": 0.0}, "ground_state": {"method": "r²SCAN+rVV10", "program": "dft", "energy_above_hull_meV_per_atom": 14, "magnetic_order": "none"}, "notes_on_the_results": {"notes": ["Every transition is moved up by 1.32 eV, which makes the least direct gap 4.30 eV, as in HSE06. That is also its band gap, to within 0.02 eV.", "The transition across r²SCAN+rVV10's least direct gap, at Γ, is weak: its Kane energy 2|p|²/m is 0.43 eV, as a mean over polarisations. The first transition at that point whose mean Kane energy is 1 eV or more lies 2.31 eV higher.", "Some polarisation reaches 1 per μm at 4.37 eV, and at 4.45 eV all of them do, a spread of 0.09 eV. The first polarisation lies at 20° from b and the last at 52° from c, 79° apart.", "Up to 11 eV, the mean ε₂, smoothed by 0.1 eV, has peaks of 1.8 at 6.2 eV and 5.9 at 9.5 eV."]}, "run_times": {"this_property": ["HSE06 single point with band energies (6 atoms, 4×4×4 k-mesh, bands at 1 k-point): 15 s on 16 vCPUs (Intel Xeon).", "r²SCAN+rVV10 single point with independent-particle optics (6 atoms, 120 k-points, 60-point k-mesh for the optics, 55 bands, k·p interpolation between the k-points): 38 s on 4 vCPUs (AMD EPYC).", "r²SCAN+rVV10 single point with independent-particle optics (6 atoms, 120 k-points, 1 k-point for the optics, 14 empty bands): 29 s on 4 vCPUs (AMD EPYC).", "Together these used 8.5 vCPU-minutes."]}}